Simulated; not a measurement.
{"formula": "Ca2AgAu4Sn3", "space_group": "P-4m2", "property": "electric field gradients and quadrupole couplings", "method": {"name": "r²SCAN", "program": "dft", "known_error": "These runs use's own PAW data, which differ from the ground state's."}, "notes": ["The gradients are for atoms at rest. Vzz is the tensor's principal value of largest size. A coupling is the size of eQVzz/h, for the isotope's tabulated quadrupole moment Q (Stone, IAEA, INDC(NDS)-0833, 2021). A site's number counts its element's sites in the structure's order.", "Spin–orbit coupling is left out, which can move the gradients at and beside Au and Sn. In our tests it moved some heavy elements' by next to nothing, and Bi's in Bi₂Se₃ by over half."], "caution": "Some of these results are doubtful; see the notes after them.", "values": {"sites": {"Ca": {"Vzz_1e21_V_per_m2": 0.58, "asymmetry": 0.33, "isotope": "43Ca", "quadrupole_coupling_size_MHz": 0.574, "highest_NQR_line_MHz": 0.122}, "Ag": {"Vzz_1e21_V_per_m2": 5.01, "asymmetry": 0.0}, "Au1": {"Vzz_1e21_V_per_m2": -5.43, "asymmetry": 0.0, "Vzz_axis": "along c", "isotope": "197Au", "quadrupole_coupling_size_MHz": 71.9, "highest_NQR_line_MHz": 35.9}, "Au2": {"Vzz_1e21_V_per_m2": -3.98, "asymmetry": 0.0, "Vzz_axis": "along c", "isotope": "197Au", "quadrupole_coupling_size_MHz": 52.6, "highest_NQR_line_MHz": 26.3}, "Au3": {"Vzz_1e21_V_per_m2": 14.6, "asymmetry": 0.02, "Vzz_axis": "at right angles to c", "isotope": "197Au", "quadrupole_coupling_size_MHz": 193, "highest_NQR_line_MHz": 96.5}, "Sn1": {"Vzz_1e21_V_per_m2": null}, "Sn2": {"Vzz_1e21_V_per_m2": null}}}, "structure": {"cell": {"a": 4.573, "c": 11.291}, "sites": [["Ca", "2g", 0, 0.5, 0.2538], ["Ag", "1a", 0, 0, 0], ["Au", "1c", 0.5, 0.5, 0.5], ["Au", "1d", 0, 0, 0.5], ["Au", "2g", 0, 0.5, 0.8645], ["Sn", "1b", 0.5, 0.5, 0], ["Sn", "2g", 0, 0.5, 0.6332]], "relaxed_in": "r²SCAN", "starting_structure": "a calculated one from the Alexandria database"}, "ground_state": {"method": "r²SCAN", "program": "dft", "energy_above_hull_meV_per_atom": 53, "magnetic_order": "none"}, "notes_on_the_results": {"notes": ["In 10²¹ V/m², Vzz comes out as −0.77 (asymmetry 0.00) at Sn1 and +1.1 (asymmetry 0.33) at Sn2. That isn't given as a value, since it changes much with the k-points.", "By Löwdin's projections in the DFT code, Au1's d orbitals hold 9.67 electrons, and dxy + dx²−y² − (dxz + dyz)/2 − dz² is +0.02, with z along the axis of Vzz; Au2's d orbitals hold 9.67 electrons, and dxy + dx²−y² − (dxz + dyz)/2 − dz² is +0.02, with z along the axis of Vzz; Au3's d orbitals hold 9.68 electrons, and dxy + dx²−y² − (dxz + dyz)/2 − dz² is −0.05, with z along the axis of Vzz. These counts move charge from anions to cations, so they compare only between sites with like neighbours, and to about 0.03 electron. A positive imbalance makes Vzz more positive, but uneven p orbitals, which aren't counted, often outweigh it.", "The gradient at Au1, Au2 and Au3 is less sure than the known error says. Those of linear gold(I) were 11 to 38% too small, and those of square-planar gold(III) up to 1.9 mm/s off, most of all where the measured one is near zero.", "At Ca and Ag, a coarser mesh of k-points may change the gradient by up to a quarter, or by 0.04 × 10²¹ V/m² where it is small."]}, "run_times": {"this_property": ["r²SCAN single point with electric field gradients (10 atoms, 1,620 k-points): 83 s on 4 vCPUs (Intel Xeon).", "r²SCAN single point with electric field gradients on a coarser k-mesh as a check (10 atoms, 784 k-points): 76 s on 4 vCPUs (Intel Xeon).", "r²SCAN single point (10 atoms, 384 k-points): 47 s on 4 vCPUs (AMD EPYC).", "Together these used 14 vCPU-minutes."]}}